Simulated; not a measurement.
{"subject": "Diffusion of one P adatom on Zr(0001)", "series": ["Adatoms on Zr(0001), in which the adatom changes", "P adatoms on metals' close-packed faces, in which the substrate's metal changes"], "substrate": "The cell has Zr₆₄ and one adatom, in 12.74 × 12.74 Å at 60°, and is 22.8 Å high. It was cut from the hcp crystal (a = 3.185 Å in PBEsol, and r²SCAN+rVV10's c/a of 1.589), with close-packed rows along x, and its lowest 32 atoms are held. The clean slab was relaxed in each semilocal method, also from one random shake, which found nothing lower by over 0.02 eV. No other reconstruction was tried, whatever the real face does.", "method": {"PBEsol": "Plane-wave PAW in the DFT code, with a cutoff of 420 eV (the middle of a smooth one), 3 × 3 k-points centred on Γ, Gaussian smearing of 0.15 eV extrapolated to zero, and a dipole correction. Sites and saddles were run without spin, unless a test of each found a lower magnetic state. Each site and saddle is converged to 0.03 eV/Å on DFT's own forces, and each saddle's DFT curvature along its path is negative or nearly zero, unless a doubt says otherwise. Forces had an SCF tolerance of 1e-6 eV an atom, which is looser than the default. Each energy had the default, and the program's search for lower electronic states. In a magnetic slab that search keeps the order of the slab's moments.", "r²SCAN+rVV10": "Converged in the same way at its own lattice constant (+1.5%), with a cutoff of 450 eV. Its points began at PBEsol's, and it had no search of its own for other sites or paths.", "RPBE": "Converged in the same way at its own lattice constant (+2.4%), with a cutoff of 420 eV. Its points began at PBEsol's, and it had no search of its own for other sites or paths.", "search": "The learned potential PET-MAD-S v1.6.0 and then PET-OMAD-S v1.0.0, corrected to this case's 19 PBEsol points, proposed the structures. From 6 unlike places it found 2 sites and traced 3 paths between sites. Exchange with the surface's atoms isn't covered. Every energy here is DFT's, but which sites a saddle joins, and the stability of each point in other directions, rest on that corrected potential.", "left_out": "The energies have no zero-point or thermal part, and no spin–orbit coupling. The cell is neutral, and the surface has no defects but those named."}, "known_errors": ["Against 87 measured barriers on flat faces, mostly of metals, r²SCAN+rVV10's median error is 26% (0.08 eV), more often too high than too low, which misses our mark of 20%. Between cases that share an adatom or a substrate and differ by over 0.1 eV, it has the right order in 169 of 186 pairs, with a mean error of 47% of the mean difference. The measurements have errors too, and those of different laboratories sometimes differ severalfold. On the 67 that all three have, the median errors are 25% in r²SCAN+rVV10, 26% in PBEsol and 19% in RPBE.", "Against 26 measured adsorption energies of metal atoms, nearly all on metals, r²SCAN+rVV10's median error is 26% (0.53 eV; always guessing the measured median gives 15%), and it binds too strongly in 21. That misses our mark of 10%.", "A harder search from other starts, begun on another potential, was made for 24 random cases of this sort. It changed none of 31 barriers by over 0.03 eV, and 2 more had a value in only one of the searches. Rearranged structures are only met by chance, and it met one over 0.1 eV below the usual search's lowest in 1 of those cases. In one its lowest site was 1.6 eV (20%) higher.", "In 15 random cases on flat metals, two more layers with a finer k-mesh and more vacuum changed barriers by a mean of 0.01 eV (2% of their mean size) and at most 0.03 eV, and adsorption energies by a mean of 0.04 eV (1% or less of their mean size) and at most 0.14 eV. In 1 case the larger cell gave no barrier. In one more the two cells' lowest sites were unlike structures, 2.8 eV apart.", "In 11 random cases on flat metals, a wider cell changed barriers by a mean of 0.01 eV (3% of their mean size) and at most 0.07 eV, and adsorption energies by a mean of 0.04 eV (1% of their mean size) and at most 0.11 eV. In one more the two cells' lowest sites were unlike structures, 1.1 eV apart."], "meanings": "An adsorption energy is from the clean slab and the free atom, and is negative where the atom binds. A barrier for hopping is the highest saddle on the lowest route that was found from the adatom's lowest site to a copy of it, less that site's energy. A structure counts as rearranged, and not as a site, if an atom of the slab has left its place, or if the adatom lies over 2 Å below where it would touch the slab from above (by covalent radii).", "doubts": ["Some of these results are doubtful; see the notes after them."], "energies_eV": {"barrier for hopping, in the easiest direction": {"PBEsol": 0.275, "r²SCAN+rVV10": 0.175, "RPBE": 0.15}, "adsorption energy": {"PBEsol": -6.098, "r²SCAN+rVV10": -5.77, "RPBE": -5.242}}, "agreement_between_methods": ["The barrier for hopping spans 0.125 eV among these 3 methods, or 63% of their mean size.", "The adsorption energy spans 0.856 eV among these 3 methods, or 15% of their mean size.", "They agree on the sign of each energy that more than one of them gives."], "rates_per_second": {"about": "At 25, 100, 250 and 400 °C, for crossing one copy of that saddle from the site that its barrier counts from, by transition-state theory with no tunnelling or recrossing. Every method takes PBEsol's prefactors, which treat the adatom alone, on a held slab, as a quantum harmonic oscillator. The prefactors haven't been checked against measurements, and an error of 0.1 eV in a barrier changes a rate 49-fold at 25 °C and 5.6-fold at 400 °C.", "hopping, in the easiest direction": {"prefactor": "6.6e12, 6.5e12, 6.4e12, 6.3e12 (from vibrations of 5.1, 7.9 and 8.3 THz at the site, and 6.1 and 8.8 THz across the saddle)", "note": "The barrier is under 3 kT from 400 °C in RPBE. The motion is then no longer by separate hops, and the rate is only a scale.", "PBEsol": "1.5e8, 1.2e9, 1.4e10, 5.5e10", "r²SCAN+rVV10": "7.2e9, 2.8e10, 1.3e11, 3.1e11", "RPBE": "1.9e10, 6.1e10, 2.3e11, 4.8e11", "fastest_over_slowest": "1.3e2, 49, 16, 8.6"}}, "routes_in_PBEsol": {"barrier for hopping, in the easiest direction": "Routes of this height span the whole plane. On the corrected potential one of them has 3 moves, of 1.5, 1.0 and 1.0 Å, and advances by (1.6, -2.8) Å."}, "sites_and_saddles_in_PBEsol": {"lowest site": {"place": "a bridge", "nearest_neighbours_A": "2 Zr at 2.51, 1 Zr at 2.72, 1 Zr at 2.77", "height_over_the_clean_slab's_outermost_atom_A": 1.49, "most_displaced_atom_of_the_slab": "Zr, by 0.40 Å", "adatom's_Hirshfeld_moment_muB": 0.0, "change_in_the_work_function_eV": 0.02, "atoms_around_the_adatom_A": "P 0.00 0.00 0.00; Zr 1.85 0.09 -1.70; Zr -1.85 0.09 -1.70; Zr 0.00 -2.43 -1.23; Zr 0.00 2.50 -1.21; Zr 0.00 0.93 -3.94"}, "saddle of the hop": {"energy_over_the_lowest_site_eV": 0.275, "place": "0.3 Å from an hcp hollow (above an atom of the second layer)", "nearest_neighbours_A": "2 Zr at 2.53, 1 Zr at 2.60", "height_over_the_clean_slab's_outermost_atom_A": 1.81, "most_displaced_atom_of_the_slab": "Zr, by 0.21 Å", "adatom's_Hirshfeld_moment_muB": 0.0, "change_in_the_work_function_eV": 0.14, "adatom's_rough_share_of_the_motion_along_the_path": 0.5, "atoms_around_the_adatom_A": "P 0.00 0.00 0.00; Zr -1.67 -0.61 -1.80; Zr 1.67 -0.61 -1.80; Zr 0.00 2.04 -1.61; Zr 0.00 -3.34 -1.74; Zr 0.00 0.30 -4.22; Zr -3.23 2.14 -1.81; Zr 3.23 2.13 -1.81"}, "other site 1": {"energy_over_the_lowest_site_eV": 0.261, "place": "an hcp hollow (above an atom of the second layer)", "nearest_neighbours_A": "3 Zr at 2.55", "height_over_the_clean_slab's_outermost_atom_A": 1.85, "most_displaced_atom_of_the_slab": "Zr, by 0.09 Å", "adatom's_Hirshfeld_moment_muB": 0.0, "change_in_the_work_function_eV": 0.15, "atoms_around_the_adatom_A": "P 0.00 0.00 0.00; Zr 1.59 -0.92 -1.76; Zr -1.59 -0.92 -1.76; Zr 0.00 1.84 -1.76; Zr 0.00 -3.69 -1.85; Zr 3.20 1.85 -1.85; Zr -3.20 1.85 -1.85"}}, "clean_surface": {"work_function_eV": {"PBEsol": 4.28, "r²SCAN+rVV10": 4.06, "RPBE": 4.03}, "top_layer's_d_band_centre_from_the_Fermi_level_eV": {"PBEsol": {"Zr": 1.35}}, "largest_Hirshfeld_moment_of_an_atom_muB": {"PBEsol": 0.0, "r²SCAN+rVV10": 1.06, "RPBE": 0.62}}, "free_atom": {"moment_muB": {"PBEsol": 3.0, "r²SCAN+rVV10": 3.0, "RPBE": 3.0}}, "notes_on_the_results": {"doubts": ["For the lowest site, saddle of the hop, other site 1 and clean slab, the program warned in RPBE that it couldn't confirm the electronic state as the lowest.", "The clean slab is magnetic in r²SCAN+rVV10 (up to 1.06 μB on an atom) and RPBE (up to 0.62 μB on an atom), but not in PBEsol. That magnetism may be an error of the functional, which its values then carry."]}, "run_times": ["r²SCAN+rVV10 relaxation of a bulk metal in the DFT code (2 atoms): 15 s on 8 vCPUs (AMD EPYC).", "r²SCAN+rVV10 relaxation of a clean slab (64 atoms): 4,417 s on 16 vCPUs (AMD EPYC).", "PBEsol relaxation of a bulk metal in the DFT code (2 atoms): 10 s on 8 vCPUs (AMD EPYC).", "PBEsol relaxation of a clean slab, 2 runs (64 atoms): 70 to 541 s each on 16 vCPUs (AMD EPYC).", "search for sites and paths on the learned potential PET-MAD-S v1.6.0 (65 atoms): 86 s on 8 vCPUs (Intel Xeon).", "PBEsol single points that steer the search in the DFT code, 3 runs (65 atoms): 12 to 18 s each on one H100.", "search for sites and paths on the learned potential PET-OMAD-S v1.0.0, corrected to the DFT points so far, 3 runs (65 atoms): 66 to 132 s each on 8 vCPUs (AMD EPYC, Intel Xeon).", "PBEsol points that settle a minimum, and its search for lower states, in the DFT code, 2 runs (65 atoms): 39 to 41 s each on one H100.", "PBEsol points that settle a saddle, and its search for lower states, in the DFT code, 2 runs (65 atoms): 34 to 45 s each on one H100.", "PBEsol single point of a clean slab, with the search for lower states, in the DFT code (64 atoms): 431 s on 16 vCPUs (AMD EPYC).", "PBEsol states of a free atom in the DFT code (1 atoms): 12 s on 8 vCPUs (AMD EPYC).", "PBEsol single points for the adatom's vibrations in the DFT code, 2 runs (65 atoms): 20 to 25 s each on one H100.", "r²SCAN+rVV10 single point of a clean slab, with the search for lower states, in the DFT code (64 atoms): 990 s on 16 vCPUs (AMD EPYC).", "r²SCAN+rVV10 states of a free atom in the DFT code (1 atoms): 36 s on 8 vCPUs (AMD EPYC).", "r²SCAN+rVV10 points that settle a minimum, and its search for lower states, in the DFT code, 2 runs (65 atoms): 65 to 75 s each on one H100.", "r²SCAN+rVV10 points that settle a saddle, and its search for lower states, in the DFT code, 2 runs (65 atoms): 86 to 99 s each on one H100.", "RPBE relaxation of a bulk metal in the DFT code (2 atoms): 9 s on 8 vCPUs (AMD EPYC).", "RPBE relaxation of a clean slab, 2 runs (64 atoms): 153 to 916 s each on 16 vCPUs (Intel Xeon).", "RPBE single point of a clean slab, with the search for lower states, in the DFT code (64 atoms): 1,692 s on 16 vCPUs (Intel Xeon).", "RPBE states of a free atom in the DFT code (1 atoms): 13 s on 8 vCPUs (AMD EPYC).", "RPBE points that settle a minimum, and its search for lower states, in the DFT code, 2 runs (65 atoms): 48 to 67 s each on one H100.", "RPBE points that settle a saddle, and its search for lower states, in the DFT code, 2 runs (65 atoms): 49 to 68 s each on one H100."]}